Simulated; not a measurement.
{"film": "amorphous In–Ga–Zn oxide (In:Ga:Zn = 2:1:1)", "defect": "one added H", "method": "Plane-wave PAW DFT in VASP 6.6.1, with the potentials In_d, Ga_d_GW, Zn, O and H, at 450 eV, in a periodic amorphous cell of about 72 metal atoms, made self-consistent at the one k-point (¼, ¼, ¼). Each run begins with a rough one in PBEsol, which in a charged cell gives a BRMIX warning, as it starts from neutral atoms. Every run is a single point at a structure that r²SCAN relaxed in our DFT code, in a cell that a learned potential had quenched. A defect's structure is a minimum from a search about one site. It needn't be the lowest there, nor its charge the stable one. The cell has one defect for about 100 O, and a uniform background cancels any charge. Its O are matched to the perfect film's by the least movement, which also names any vacant site, and a distance from the defect is from the nearest of that site and its H. r²SCAN and LAK are meta-GGAs, and HSE06 is a screened hybrid. A quadrupole coupling, as NMR sees it, is C_Q = eQV_zz/h, where V_zz is the largest principal value in size of the electric field gradient at the nucleus, with the atoms at rest and no spin. η is that tensor's asymmetry, from 0 to 1, and near 1 the sign of C_Q means little. Q is 2.85783 for ²H, −25.58 for ¹⁷O, 772 for ¹¹⁵In, 107 for ⁷¹Ga and 122 for ⁶⁷Zn, in mb (Pyykkö, Mol. Phys. 116, 1328, 2018), the last good to 8%. The cores are frozen, so their polarisation is left out. The atoms described are any H, any hydroxyl's O, the nearest metal to any H on metal and, where electrons are trapped, the nearby metal or pair of metals whose spheres gain most s electrons in r²SCAN. Beside an H, those must also match the metals that hold the electrons in our DFT code. If that leaves no O or no metal, the most changed one is added, which is that within 4 Å whose 1s level the defect moves most, up or down. In, Ga and Zn count as bonded to O within 2.65, 2.35 and 2.5 Å, and to H within 2.45, 2.2 and 2.25, and H to O within 1.3.", "film's_making": "The film is modelled by 8 cubic, periodic and stoichiometric cells of 171 atoms, with no surface and no hydrogen of their own. A learned potential cooled each from a melt, at 10 K/ps from 1,900 to 700 K, at no pressure. r²SCAN relaxed the cells to zero pressure, though a cube keeps a shear stress of about 1 GPa, and aged them: it put a vacancy (neutral, and +2) or a proton at each O, or a hydride beside each metal atom, relaxed, undid that and relaxed again, and kept any form that was over 0.04 eV lower with no O–O or metal–metal bond. A wider search can still find lower ones. A sputtered or ALD film isn't made so, and its structure may differ.", "known_errors": "Against PySCF's r²SCAN with all electrons in 11 small molecules, the gradients at In, Ga and Zn were on average 10 to 12% too small with the usual potentials, and 2 to 4% with semicore ones, which free the next s and p shells. With either they were about 4% too small at O, and 3% too large at H. In four cells of amorphous InGaZnO₄, semicore potentials raised In's by 10%, Ga's by 9% and Zn's by 4%. No value here is corrected for that. In five defects' cells with the usual potentials, a cutoff of 600 eV or four k-points moved an element's in r²SCAN by under 1% on average. No larger cell was tried, and no second code has repeated a film.", "lab_check": "Against seven measured couplings of Zn, Ga and O in crystalline oxides and hydroxides, r²SCAN's median miss was 20%, which misses our bar of 15%, LAK's 20% and HSE06's 18%. r²SCAN's were 20 to 26% too small at three Ga, 43% at the one Zn, and up to 17% too large at three O. With semicore potentials, which we tried afterwards, its median miss was 18%. We found none at In or H, or in a film.", "series": "Quadrupole couplings: added H atoms in amorphous In–Ga–Zn oxide (In:Ga:Zn = 2:1:1)", "cell": {"name": "cell 3, site 115", "atoms_with_no_defect": "In36 Ga18 Zn18 O99", "side_Å": 13.0, "film's_density_g/cm³": 6.1}, "charge": "−1", "hydrogen_is": "H on metal", "atoms_within_4_Å_of_the_defect_or_described_below,_by_their_numbers_in_this_cell,_xyz_in_Å": "H 171: 0.00 0.00 0.00; Ga 40: -1.72 0.58 -0.54; In 6: 0.49 -1.94 -0.22; O 104: -2.04 -1.28 -0.23; Zn 58: 0.36 1.90 1.57; O 87: -1.36 1.95 0.76; O 151: 1.64 -0.91 -1.74; O 113: -1.25 1.06 -2.27; O 100: 0.24 -1.96 2.07; O 115: 2.24 1.37 1.35; O 111: 2.54 -1.36 0.73; In 3: 2.94 0.43 -0.51; In 13: 1.88 -0.46 2.44; In 17: 0.76 0.67 -2.97; O 157: 1.99 1.84 -1.66; O 154: 0.19 0.66 3.18; O 95: -0.56 -2.84 -1.87; In 27: -1.21 -1.01 3.32; O 97: -2.80 -0.06 2.40; Ga 48: -2.28 -2.34 -1.74; O 121: -3.63 0.86 -0.27", "about_this_form": ["This form came from a search for H on metal, which usually isn't the lowest at this charge: in r²SCAN a hydroxyl beside a metal–metal bond is often lower."], "nuclei": [{"nucleus": "²H of atom 171", "is": "an H on metal", "neighbours_(and_how_many_O_each_metal_has)": "Ga at 1.90 Å (4 O), In at 2.01 Å (6 O); nearest O at 2.42 and 2.50 Å", "C_Q_MHz": {"r²SCAN": 0.031, "LAK": 0.032, "HSE06": 0.032}, "η": {"r²SCAN": 0.69, "LAK": 0.69, "HSE06": 0.69}}, {"nucleus": "¹⁷O of atom 104", "is": "the most changed O within 4 Å", "neighbours_(and_how_many_O_each_metal_has)": "Ga at 1.86 Å (4 O), Ga at 1.92 Å (4 O), In at 2.12 Å (6 O), In at 2.62 Å (6 O)", "from_the_defect_Å": 2.42, "in_the_perfect_film": "Ga at 1.88 Å (4 O), Ga at 1.91 Å (4 O), In at 2.31 Å (6 O), In at 2.47 Å (6 O)", "moved_from_there_Å": 0.29, "in_the_perfect_film_in_r²SCAN": {"C_Q_MHz": -2.53, "η": 0.81}, "C_Q_MHz": {"r²SCAN": -2.33, "LAK": -2.25, "HSE06": -2.37}, "η": {"r²SCAN": 0.88, "LAK": 0.79, "HSE06": 0.95}}, {"nucleus": "⁷¹Ga of atom 40", "is": "the nearest metal to an H on metal", "neighbours": "O at 1.85, 1.92, 1.92 and 1.95 Å; H at 1.90 Å; nearest metal In at 2.99 Å", "from_the_defect_Å": 1.9, "in_the_perfect_film": "O at 1.83, 1.85, 1.87 and 1.88 Å; nearest metal In at 2.95 Å", "moved_from_there_Å": 0.31, "in_the_perfect_film_in_r²SCAN": {"C_Q_MHz": -13.7, "η": 0.67}, "C_Q_MHz": {"r²SCAN": 9.1, "LAK": 9.1, "HSE06": 9.6}, "η": {"r²SCAN": 0.6, "LAK": 0.61, "HSE06": 0.63}}], "other_atoms_within_4_Å": {"columns": "the atom (and its neighbours), its distance from the defect in Å, C_Q in MHz in the perfect film in r²SCAN, the same here in r²SCAN, LAK and HSE06, and η here in r²SCAN", "rows": ["In 6 (6 O and 1 H, was 6 O) 2.01 -93 126 123 133 0.46", "Zn 58 (4 O) 2.49 26.5 30.9 31.5 31.3 0.44", "O 87 (In2GaZn) 2.50 3.41 1.72 1.65 1.76 0.82", "O 151 (In4) 2.56 1.74 -1.33 -1.30 -1.32 0.50", "O 113 (InGaZn, was InGa2Zn) 2.80 -3.49 4.07 3.82 4.24 0.76", "O 100 (In4) 2.86 2.61 2.24 1.98 2.47 0.72", "O 115 (In3Zn) 2.96 1.93 1.78 1.65 1.93 0.59", "O 111 (In3Ga) 2.97 3.22 3.43 3.28 3.51 0.55", "In 3 (6 O) 3.02 -212 -237 -234 -248 0.15", "In 13 (5 O) 3.12 186 179 177 189 0.81", "In 17 (6 O) 3.14 -93 -101 -102 -108 0.27", "O 157 (In3) 3.18 4.21 4.22 3.80 4.52 0.23", "O 154 (In2Zn2) 3.26 0.74 -0.85 -0.81 -0.86 0.18", "O 95 (InGaZn) 3.45 3.85 4.11 3.86 4.30 0.43", "In 27 (5 O) 3.68 -146 -111 -110 -117 0.49", "O 97 (In3) 3.69 5.29 4.68 4.40 4.89 0.75", "Ga 48 (4 O) 3.70 21.5 15.6 15.6 16.1 0.64", "O 121 (In2Ga) 3.74 4.30 4.17 3.89 4.38 0.50"]}, "run_times": ["r²SCAN ground state, with core levels and field gradients, in VASP, 2 runs (171 to 172 atoms): 623 to 893 s each on 16 vCPUs (AMD EPYC, Intel Xeon).", "LAK ground state, with core levels and field gradients, in VASP (172 atoms): 925 s on 16 vCPUs (AMD EPYC).", "HSE06 ground state, with core levels and field gradients, in VASP (172 atoms): 3,990 s on 16 vCPUs (Intel Xeon)."]}